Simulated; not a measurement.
{"title": "A matched pair for the selective deposition of Ru: Ru(chd)(CO)₃, with Si(nPr)(OMe)₃ as the inhibitor, on Ru(0001) and on SiOCH", "precursor": "Ru(chd)(CO)₃ [tricarbonyl(1,3-cyclohexadiene)ruthenium]", "inhibitor": "Si(nPr)(OMe)₃ [trimethoxy(propyl)silane]", "co-reactant": "H₂ [hydrogen]", "series": ["Selective deposition: each precursor, after Si(nPr)(OMe)₃ [trimethoxy(propyl)silane], on two surfaces. The first is bare Ru(0001), and the second is methylated amorphous SiO₂ (a model of SiOCH), with 2.8 Si–CH₃ and 1.4 OH per nm²", "Selective deposition: Ru(chd)(CO)₃ [tricarbonyl(1,3-cyclohexadiene)ruthenium], after each inhibitor, on two surfaces. The first is bare Ru(0001), and the second is methylated amorphous SiO₂ (a model of SiOCH), with 2.8 Si–CH₃ and 1.4 OH per nm²"], "method": "Plane-wave PAW DFT, on periodic slabs. Learned potentials quenched any glass and proposed the poses and paths, and r²SCAN+rVV10 refined the lowest, so it gives the structures, bond lengths and charges. The other functionals' energies are single points on those structures, with hybrids only where the slab has a gap. A lower pose or path may exist, and only a few sorts of first reaction were searched. On a layer those were up to three sorts at what is left of the surface, and one attack on the inhibitor.", "known_errors": "Such calculations failed our test of whether they predict a measured selectivity. A kinetic rule, which we fixed beforehand, turned their energies into a call of growth on one surface, on the other, or with no selectivity. It was right for 22 of 50 published cases (44%), where always saying “no selectivity” is right for 25. Of the 25 selective cases it got 6 and had 3 backwards, and it called 9 of the other 25 selective. Where all the functionals agreed it was right for 19 of 38. On 24 further cases it got 11, as does that same guess. This tests the slabs, the energies and that rule together, and says nothing of any one energy's accuracy. The simpler comparisons of rates that are given here weren't tested themselves, and neither they nor the methods' agreement should be read as a forecast of whether or where a film grows. Each surface is one small, ideal patch, which is taken to stay as it is. A rate is that of the most reactive site that was found, however scarce, so a face with few such sites can seem as reactive as one with many. Steps, grain boundaries, dirt, later reactions, the precursor's decomposition in the gas and the growth of nuclei are left out, so a ratio of first steps' rates isn't a film's selectivity. This method's transition states missed our check against measurements: r²SCAN+rVV10 put 18 of 19, mostly of small molecules on silicon and metals, lower against the gas than experiments do, and was off by 0.38 eV on average (76% of their mean size, or 3.7 decades in a rate at 250 °C), and rev-vdW-DF2 by 0.30 eV (59%). A second check judged r²SCAN+rVV10's mean errors by pass marks that we fixed beforehand. Its measurements are mostly of small molecules, and its desorptions mostly of weakly bound ones, near 200 K. The 55 free-energy barriers to desorption from metals were 22% off, mostly too high, which passes, but is no better than guessing one value for all (rev-vdW-DF2 was 30% off, mostly too low, and misses). Without Au and Ag r²SCAN+rVV10's error is 32%, which would miss. The 31 on bare oxides and graphite were 18% off, which passes (rev-vdW-DF2 was 29% off, and misses). The 20 prefactors of desorption were 1.5 decades off, mostly too high, which only just passes, but is no better than guessing one value for all. The 16 free-energy barriers to a first reaction on metals were 26% off, mostly too low, which misses (rev-vdW-DF2 was 26% off, mostly too low, and misses). The 14 free-energy barriers to a layer's decomposition on metals were 51% off, mostly too high, which misses, and is no better than guessing one value for all (rev-vdW-DF2 was 50% off, and misses). The worst was four times too high, in a perfect layer that left its fragments no free site, and 3 more layers gave no value. The 10 chances that a precursor reacts at a collision were 4.2 decades off, too high in 8, which misses, and is no better than guessing one value for all (rev-vdW-DF2 was 4.0 decades off, too high in 8, and misses). About half of those references are our estimates from the dose that saturates a face, whereas the calculation is for its best site. The 12 chances that H₂ or CH₄ reacts at a collision with a metal were 1.6 decades off, too high in 12, which passes (rev-vdW-DF2 was 1.0 decades off, too high in 10, and passes). The 43 full layers' densities were 27% off, which misses. On metals the outcome was right for 42 of 43 molecules that react on heating, and 18 of 27 that leave whole, which misses. Another 5 of its slowest cases hadn't ended. No rate was checked for a precursor of Mo, Ru or Hf, on a native oxide, or for any precursor on a layer. The SiOCH slab may not be in its lowest form. ", "definitions": "Energies are electronic ones, in eV, with no zero-point term. A binding energy, a top and a reaction energy count from the surface and the molecule apart, and are negative where they lie lower. A reaction's top is its highest saddle, or what stands in for one, and its products may lie higher still. Its barrier is that top above the whole molecule's bound state, as it's given. No barrier was searched between that state and the gas or a path's start, so the desorption barrier is taken as the binding's size. A reaction's values are those of the site where its path was followed, and its product may lie lower at another. A table of the fastest reaction's rates takes each method's own fastest at each temperature. But on a layer each reaction's way in from the gas was followed too, and gives the top where it's the harder step. A layer's loss counts from the intact layer, with any co-reactant apart. It's that of one of the better-held molecules, so a weaker one may go sooner, and the last ones later. A method that has no value for it is given r²SCAN+rVV10's in the fates. Those and the uptakes are a freshly dosed layer's, before any co-reactant. A star marks what is bound to the surface, and ·H a molecule or ligand that has taken up a hydrogen.", "rates": {"about": "Rates are by transition-state theory, from each named method's energies on r²SCAN+rVV10's structures, with a value for each temperature. The spread is the range of the methods' logarithms. rev-vdW-DF2 and optB88-vdW are close kin, so their agreement shows little. Gases are ideal, with their translation, rigid rotation, symmetry number and spin. Calculated vibrations are r²SCAN+rVV10's harmonic ones, of the whole molecule and of the surface's light atoms that it engages. A small imaginary one counts as real, and any under 50 cm⁻¹ is raised to that. Estimated vibrations come from a rule of ours, which turns a gas's rigid motions into soft vibrations and is fitted to calculated ones, so their prefactors are only typical ones. On 919 calculated states, most of them outside that fit, it misses the free energy's thermal part by 12% on average (about 13-fold in a rate at 280 °C), and by far more with bulky ligands, so it's shifted to match a like calculated state where there is one. For a bulky precursor that is bonded or reacting on an insulator's layer, that shift instead comes from fits of ours to how tightly its structure is held, made on about 4,000 calculated states. With each face left out in turn, they miss those states' thermal part by 5% on average (about threefold in a rate at 250 °C). They're less sure in the most crowded states, and at a top that is no saddle. On a conductor's layer the same fits are used, and are less sure, since they were made on insulators. They're corrected there by half of their mean miss on the clean face, for that precursor or else for others. Every site is taken to cover 0.2 nm², to match the calculated one, to ignore its neighbours and to trap each molecule that strikes it while it's empty. Desorption follows from that by detailed balance. “At once” marks a constant over kT/h, about 10¹³ s⁻¹, where this theory fails and no spread is given. A reaction's rate is how fast an unreacted site is converted for good, if that were its only reaction. A product can fall back until its by-product leaves, or until a further step uses it up, which is assumed to take a second. Only the time that a site spends unreacted is counted, unless a reaction's note says otherwise, so a rate can exceed that step's. A reaction with no barrier, whose product lies below the bound molecule, is taken straight from the gas, with no wait as that molecule, so its rate is an upper limit. A layer's group that leaves as a molecule counts as lost only once it's in the gas. An H atom that splits off an arriving molecule on a metal is assumed not to return. The rate includes the wait for a molecule, so it can't exceed the collisions, and methods that all reach that limit may still differ on the barrier. Tunnelling, other conformers and a weakly bound molecule's free gliding are left out, so the spread isn't the whole error. These are single steps on an ideal face, and not rates of growth.", "celsius": [150, 250, 350], "pressures_Pa": {"precursor": 10, "inhibitor": 100, "co-reactant": 100}}, "surfaces": {"Ru(0001)": {"is": "bare Ru(0001)", "work_function_eV": {"r²SCAN+rVV10": 5.15}}, "SiOCH": {"is": "methylated amorphous SiO₂ (a model of SiOCH), with 2.8 Si–CH₃ and 1.4 OH per nm²", "note": "This is one patch of 1.5 nm² of one glass, whose sites differ from each other and from other patches'. It has strained small rings, and hollows about 5 Å deep. Its methyls are all on top, where a real low-k film also has them inside, and often pores.", "slab's_band_edges_from_the_vacuum_eV": {"r²SCAN+rVV10": {"highest_filled": -7.73, "lowest_empty": -1.43}, "HSE06-D3(BJ)": {"highest_filled": -8.57, "lowest_empty": -1.24}}}}, "precursor_on_the_clean_surfaces": {"Ru(0001)": {"cell": "1.01 nm², 64 atoms before the gas, 3×3 k-points and 540 eV", "whole_molecule": {"held_by": "9 bonds between its C and the face's Ru, 3 bonds between its O and the face's Ru and 3 bonds between its Ru and the face's Ru", "shortest_distances_Å": {"its C to the face's Ru": 2.13, "its O to the face's Ru": 2.13, "its Ru to the face's Ru": 2.76}, "its_most_stretched_bond": "C–O, by 9%", "bader_charge_of_the_bound_molecule_e": -1.49, "binding_energy_eV": {"r²SCAN+rVV10": -4.23, "rev-vdW-DF2": -3.58, "optB88-vdW": -3.28, "spread": "0.95 eV (22%)"}, "vibrations": "calculated", "desorption": {"log10_prefactor_per_second_at_250_C": 20.9, "log10_rate_constant_per_second": {"r²SCAN+rVV10": [-29.4, -19.8, -13.3], "rev-vdW-DF2": [-21.7, -13.5, -8.0], "optB88-vdW": [-18.2, -10.7, -5.6], "spread": [11.2, 9.1, 7.7]}}}, "fastest_reaction_by_r²SCAN+rVV10_at_250_C": {"equation": "Ru(chd)(CO)₃ → Ru(chd)(CO)₂* + CO*", "doubts": ["Some of these results are doubtful; see the notes after them."], "sort": "scission of its Ru–CO bond", "lengths_at_its_top_Å": {"Ru–C, parting": 2.95}, "bader_charge_of_the_gas's_atoms_at_its_end_e": -1.12, "reaction_energy_eV": {"r²SCAN+rVV10": -4.79, "rev-vdW-DF2": -4.15, "optB88-vdW": -3.99, "spread": "0.80 eV (17%)"}, "vibrations": "calculated", "log10_prefactor_per_second_at_250_C": 13.0, "notes_on_the_results": {"doubts": ["Its reaction energy is that of a lower form of the product, to which no way was calculated."]}}, "other_reactions": [{"equation": "Ru(chd)(CO)₃ → C₉H₇O₃Ru* + H*, by C–H scission", "doubts": ["Some of these results are doubtful; see the notes after them."], "r²SCAN+rVV10": {"reaction_energy_eV": -3.67}, "notes_on_the_results": {"doubts": ["Another proposed path, which might be lower, came to nothing in DFT."]}}]}, "SiOCH": {"cell": "1.45 nm², 109 atoms before the gas, 1×1 k-points and 540 eV", "whole_molecule": {"held_by": "1 hydrogen bond between its O and the face's H", "shortest_distances_Å": {"its O to the face's H": 2.04}, "bader_charge_of_the_bound_molecule_e": 0.01, "binding_energy_eV": {"r²SCAN+rVV10": -0.68, "rev-vdW-DF2": -0.6, "optB88-vdW": -0.85, "HSE06-D3(BJ)": -0.74, "ωB97M-V": -0.7, "spread": "0.25 eV (37%)"}, "vibrations": "calculated", "desorption": {"log10_prefactor_per_second_at_250_C": 18.3, "log10_rate_constant_per_second": {"r²SCAN+rVV10": [11.5, 12.8, "at once"], "rev-vdW-DF2": [12.5, "at once", "at once"], "optB88-vdW": [9.5, 11.2, 12.3], "HSE06-D3(BJ)": [10.8, 12.2, "at once"], "ωB97M-V": [11.3, 12.7, "at once"], "spread": [3.0, null, null]}}}, "fastest_reaction_by_r²SCAN+rVV10_at_250_C": {"equation": "Ru(chd)(CO)₃ → Ru(chd)(CO)₂* + CO", "sort": "loss of its CO to the gas", "lengths_at_its_top_Å": {"Ru–C, parting": 2.53, "Ru–O, forming": 2.67}, "reaction_energy_with_the_by_product_in_the_gas_eV": {"r²SCAN+rVV10": 1.0, "rev-vdW-DF2": 1.07, "optB88-vdW": 0.81, "HSE06-D3(BJ)": 0.91, "ωB97M-V": 0.68, "spread": "0.39 eV (39%)"}, "desorption_barrier_of_the_by_product_eV": {"r²SCAN+rVV10": 0.33, "rev-vdW-DF2": 0.33, "optB88-vdW": 0.4, "HSE06-D3(BJ)": 0.37, "ωB97M-V": 0.32, "spread": "0.08 eV (24%)"}, "vibrations": "calculated and estimated", "log10_prefactor_per_second_at_250_C": 12.9}, "other_reactions": [{"equation": "O–H* + Ru(chd)(CO)₃ → O–Ru(CO)₃(chd·H)*", "r²SCAN+rVV10": {"reaction_energy_eV": -0.48}, "notes_on_the_results": {"doubts": ["At 250 °C its product mostly falls back."]}}]}}, "inhibitor_on_the_clean_surfaces": {"Ru(0001)": {"cell": "1.01 nm², 64 atoms before the gas, 3×3 k-points and 540 eV", "whole_molecule": {"held_by": "2 bonds between its O and the face's Ru", "shortest_distances_Å": {"its O to the face's Ru": 2.26}, "bader_charge_of_the_bound_molecule_e": -0.05, "binding_energy_eV": {"r²SCAN+rVV10": -1.86, "rev-vdW-DF2": -1.43, "optB88-vdW": -1.58, "spread": "0.43 eV (23%)"}, "vibrations": "calculated", "desorption": {"log10_prefactor_per_second_at_250_C": 20.2, "log10_rate_constant_per_second": {"r²SCAN+rVV10": [-1.2, 2.9, 5.6], "rev-vdW-DF2": [3.9, 7.0, 9.1], "optB88-vdW": [2.1, 5.6, 7.9], "spread": [5.1, 4.1, 3.5]}}}, "fastest_reaction_by_r²SCAN+rVV10_at_250_C": {"equation": "Si(nPr)(OMe)₃ → C₆H₁₅O₃Si* + H*, by C–H scission", "doubts": ["Some of these results are doubtful; see the notes after them."], "sort": "scission of one of its C–H bonds", "lengths_at_its_top_Å": {"C–H, parting": 1.5}, "bader_charge_of_the_gas's_atoms_at_its_end_e": -0.64, "reaction_energy_eV": {"r²SCAN+rVV10": -2.33, "rev-vdW-DF2": -1.81, "optB88-vdW": -1.79, "spread": "0.54 eV (23%)"}, "vibrations": "calculated and estimated", "log10_prefactor_per_second_at_250_C": 11.0, "notes_on_the_results": {"doubts": ["By r²SCAN+rVV10 at 250 °C its H could return within a second, so its rate holds only if that H is carried off.", "Its reaction energy is that of a lower form of the product, to which no way was calculated."]}}, "other_reactions": [{"equation": "Si(nPr)(OMe)₃ → Si(nPr)(OMe)₂* + OMe*", "doubts": ["Some of these results are doubtful; see the notes after them."], "r²SCAN+rVV10": {"reaction_energy_eV": -2.34}, "notes_on_the_results": {"doubts": ["At 250 °C its product mostly falls back.", "Its reaction energy is that of a lower form of the product, to which no way was calculated."]}}]}, "SiOCH": {"cell": "1.45 nm², 109 atoms before the gas, 1×1 k-points and 540 eV", "whole_molecule": {"held_by": "1 hydrogen bond between its O and the face's H", "shortest_distances_Å": {"its O to the face's H": 1.65}, "bader_charge_of_the_bound_molecule_e": 0.04, "binding_energy_eV": {"r²SCAN+rVV10": -1.0, "rev-vdW-DF2": -0.93, "optB88-vdW": -1.26, "HSE06-D3(BJ)": -1.11, "ωB97M-V": -1.05, "spread": "0.33 eV (33%)"}, "vibrations": "calculated", "desorption": {"log10_prefactor_per_second_at_250_C": 19.6, "log10_rate_constant_per_second": {"r²SCAN+rVV10": [9.0, 11.0, 12.4], "rev-vdW-DF2": [9.8, 11.7, 12.9], "optB88-vdW": [5.8, 8.5, 10.3], "HSE06-D3(BJ)": [7.6, 9.9, 11.5], "ωB97M-V": [8.3, 10.5, 12.0], "spread": [4.0, 3.2, 2.6]}}}, "fastest_reaction_by_r²SCAN+rVV10_at_250_C": {"equation": "O–H* + Si(nPr)(OMe)₃ → O–Si(nPr)(OMe)₂* + MeOH", "doubts": ["Some of these results are doubtful; see the notes after them."], "sort": "exchange of its OMe with the face's O–H", "lengths_at_its_top_Å": {"O–H, parting": 1.46, "Si–O, parting": 1.82, "H–O, forming": 1.04, "Si–O, forming": 2.11}, "reaction_energy_with_the_by_product_in_the_gas_eV": {"r²SCAN+rVV10": -0.67, "rev-vdW-DF2": -0.62, "optB88-vdW": -0.88, "HSE06-D3(BJ)": -0.86, "ωB97M-V": -0.77, "spread": "0.26 eV (39%)"}, "desorption_barrier_of_the_by_product_eV": {"r²SCAN+rVV10": 0.34, "rev-vdW-DF2": 0.3, "optB88-vdW": 0.4, "HSE06-D3(BJ)": 0.33, "ωB97M-V": 0.34, "spread": "0.10 eV (29%)"}, "vibrations": "calculated", "log10_prefactor_per_second_at_250_C": 10.7, "notes_on_the_results": {"doubts": ["One of its bonds parts where no saddle was located, so its saddle is that of another stage."]}}}}, "inhibitor_layers": {"Ru(0001)": {"form": "a layer of SiC₆H₁₅O₃ from Si(nPr)(OMe)₃, held by C–Ru and O–Ru bonds (Si(nPr)(OMe)₃ → SiC₆H₁₅O₃* + ½ H₂)", "molecules_in_the_cell": 3, "molecules_per_nm2": 1.9, "height_Å": 6.3, "bonds_to_the_face": {"C–Ru": {"for_each_molecule": 1.0, "mean_Å": 2.18}, "O–Ru": {"for_each_molecule": 2.0, "mean_Å": 2.29}}, "share_of_the_face_hidden_from_above": 0.91, "widest_opening_from_above_Å": 1.5, "widest_opening_with_one_missing_Å": 5.5, "energy_of_adding_the_first_eV": {"r²SCAN+rVV10": -1.76, "rev-vdW-DF2": -1.34, "optB88-vdW": -1.39, "spread": "0.42 eV (24%)"}, "loss_by_heat": {"equation": "C₆H₁₅O₃Si* → C₆H₁₄O₃Si + H*", "doubts": ["Some of these results are doubtful; see the notes after them."], "note": "In r²SCAN+rVV10 its top is crossed far faster than this, and the rate is set by the escape of what leaves.", "reaction_energy_with_the_by_product_adsorbed_eV": {"r²SCAN+rVV10": -0.1, "rev-vdW-DF2": -0.06, "optB88-vdW": 0.03, "spread": "0.13 eV (130%)"}, "reaction_energy_with_the_by_product_in_the_gas_eV": {"r²SCAN+rVV10": 2.07, "rev-vdW-DF2": 1.68, "optB88-vdW": 1.92, "spread": "0.39 eV (19%)"}, "vibrations": "calculated", "log10_rate_per_molecule_per_second": {"r²SCAN+rVV10": [-3.8, 1.1, 4.4], "rev-vdW-DF2": [1.3, 5.2, 7.8], "optB88-vdW": [-0.5, 3.7, 6.5], "spread": [5.1, 4.1, 3.4]}, "notes_on_the_results": {"doubts": ["The layer is crowded, in that its weakest molecule gains 0.7 eV less than a lone one in r²SCAN+rVV10. Any one molecule's loss can relieve that, so a fast loss may only thin the layer.", "Its molecules also rest on the face by a fully bonded N, O or S. Scissions at that atom weren't searched, so the layer may go far sooner than this."]}}}, "SiOCH": {"form": "a layer of SiC₅H₁₃O₂ from Si(nPr)(OMe)₃, held by Si–O bonds, in place of some of the face's H (Si(nPr)(OMe)₃ + H* → SiC₅H₁₃O₂* + CH₄O)", "doubts": ["Some of these results are doubtful; see the notes after them."], "molecules_in_the_cell": 1, "molecules_per_nm2": 0.7, "height_Å": 3.7, "bonds_to_the_face": {"Si–O": {"for_each_molecule": 1.0, "mean_Å": 1.63}}, "share_of_the_face_hidden_from_above": 0.32, "widest_opening_from_above_Å": 8.2, "face's_protons_left_in_the_cell": {"O–H": 1}, "energy_of_adding_the_first_eV": {"r²SCAN+rVV10": -0.73, "rev-vdW-DF2": -0.69, "optB88-vdW": -0.93, "HSE06-D3(BJ)": -0.88, "ωB97M-V": -0.81, "spread": "0.24 eV (33%)"}, "notes_on_the_results": {"doubts": ["By r²SCAN+rVV10 this form wouldn't be taken up in 100 s at 100 Pa and then stay for a second, between 100 and 300 °C, so the layer may not form.", "The layer that we call full hides 32% of the face, not counting the face's own groups, and has an opening 8.2 Å wide. Molecules in another form might fill that."]}}}, "precursor_on_a_full_layer": {"Ru(0001)": {"note": "These take the layer as given, though r²SCAN+rVV10 doesn't show it to stay at 250 or 350 °C.", "cell": "1.57 nm², with 175 atoms in the slab and its layer, 2×2 k-points and a cutoff of 540 eV", "whole_molecule": {"held_by": "no bond or hydrogen bond, going by distances", "shortest_distances_Å": {"its H to an inhibitor's H": 2.18}, "height_of_its_Ru_above_the_undisturbed_layer's_highest_heavy_atom_Å": 1.7, "bader_charge_of_the_bound_molecule_e": -0.01, "binding_energy_eV": {"r²SCAN+rVV10": -0.71, "rev-vdW-DF2": -0.58, "optB88-vdW": -0.83, "spread": "0.25 eV (35%)"}, "vibrations": "estimated", "desorption": {"log10_prefactor_per_second_at_250_C": 18.1, "log10_rate_constant_per_second": {"r²SCAN+rVV10": [11.0, 12.3, "at once"], "rev-vdW-DF2": [12.5, "at once", "at once"], "optB88-vdW": [9.4, 11.1, 12.2], "spread": [3.1, null, null]}}}, "other_reactions": [{"equation": "Ru(chd)(CO)₃ → C₉H₇O₃Ru* + H*, by C–H scission", "doubts": ["Its product was made from a whole precursor that had reached the metal, by moving one H atom, and no path to that form was searched.", "Some of these results are doubtful; see the notes after them."], "r²SCAN+rVV10": {"reaction_energy_eV": -1.6}, "notes_on_the_results": {"doubts": ["Its saddle wasn't followed down to the reactants and the products.", "The search moved inhibitors by up to 2.8 Å across the face, and the energies include that. No barrier to those moves was calculated, so the layer may block more than this shows."]}}, {"equation": "[C₆H₁₅O₃Si]* + Ru(chd)(CO)₃ → [C₆H₁₅O₃Si]Ru(chd)(CO)₂* + CO, where the inhibitor's group is in square brackets", "r²SCAN+rVV10": {"reaction_energy_with_the_by_product_in_the_gas_eV": 1.26}}], "notes_on_the_results": {"doubts": ["The whole precursor binds more strongly once it has entered between the inhibitors, which is listed as a reaction."]}}, "SiOCH": "It wasn't calculated, since this layer isn't shown to stay at any of these temperatures, by any of the methods."}, "precursor_on_a_layer_with_one_molecule_missing": {"Ru(0001)": {"note": "These take the layer as given, though r²SCAN+rVV10 doesn't show it to stay at 250 or 350 °C.", "cell": "1.57 nm², with 150 atoms in the slab and its layer, 2×2 k-points and a cutoff of 540 eV", "not_searched": ["No further reaction was searched, since in the learned potential the precursor reacts freely with the face itself."], "whole_molecule": {"held_by": "no bond or hydrogen bond, going by distances", "shortest_distances_Å": {"its C to the face's Ru": 3.07}, "height_of_its_Ru_above_the_undisturbed_layer's_highest_heavy_atom_Å": -0.2, "bader_charge_of_the_bound_molecule_e": -0.15, "binding_energy_eV": {"r²SCAN+rVV10": -1.12, "rev-vdW-DF2": -0.93, "optB88-vdW": -1.19, "spread": "0.26 eV (23%)"}, "vibrations": "estimated", "desorption": {"log10_prefactor_per_second_at_250_C": 18.1, "log10_rate_constant_per_second": {"r²SCAN+rVV10": [6.0, 8.3, 9.9], "rev-vdW-DF2": [8.4, 10.2, 11.5], "optB88-vdW": [5.2, 7.6, 9.3], "spread": [3.2, 2.6, 2.2]}}}, "fastest_reaction_by_r²SCAN+rVV10_at_250_C": {"equation": "Ru(chd)(CO)₃ → Ru(chd)(CO)₂* + CO*", "doubts": ["Some of these results are doubtful; see the notes after them."], "sort": "scission of its Ru–CO bond", "lengths_at_its_top_Å": {"Ru–C, parting": 2.62}, "reaction_energy_eV": {"r²SCAN+rVV10": -4.49, "rev-vdW-DF2": -3.83, "optB88-vdW": -3.73, "spread": "0.76 eV (17%)"}, "vibrations": "estimated", "notes_on_the_results": {"doubts": ["Its saddle wasn't followed down to the reactants and the products."]}}, "other_reactions": [{"equation": "Ru(chd)(CO)₃ → its products* (Ru–C parted)", "doubts": ["Some of these results are doubtful; see the notes after them."], "r²SCAN+rVV10": {"reaction_energy_eV": -4.39}, "notes_on_the_results": {"doubts": ["No barrier was found.", "That nothing hinders its way from the gas is the learned potential's finding alone."]}}]}, "SiOCH": "It wasn't calculated, since this layer isn't shown to stay at any of these temperatures, by any of the methods."}, "comparison": {"about": "These are calculated steps on ideal slabs, and no forecast of whether or where a film grows, even where the methods agree. A rule that we built on such steps called 22 of 50 published cases of selective deposition rightly (44%), where always saying “no selectivity” gets 25. What follows comes from the same states as the rates above. The precursor's uptake is how often an empty site gains it for at least a second. Where the bound molecule stays that long, every collision is assumed to count, less any that a calculated saddle before that state turns back. Otherwise it's the collisions times the chance of its likeliest reaction that leaves its central atom there. It has a range where a product can fall back or carry that atom off, or where the whole molecule, if it ignored its neighbours, would fill most sites but leaves within a second, as the further step that uses that state up takes a second or no time. Where r²SCAN+rVV10 has a by-product leave within that second, its calculated exit is the further step, and gives no range. By our own criterion the inhibitor stays where a lone molecule takes the layer's form within 100 s at 100 Pa, and then can't return to the gas within a second. A form that loses an H to a metal, or an acidic one to a bare metallic nitride's N or a metal's adsorbed O (whose hop to the metal is assumed), stays instead unless it's over 0.2 eV uphill in free energy, with that H adsorbed or gone as H₂ at 0.1 Pa, and always where we lack the H's energy. The layer is then taken to be complete, unless heat removes one of its molecules, or takes one over the top of a scission on a metal (other than a β hydrogen's), within a second, which may only thin it, and the precursor then has no rate. Nor has it where a form that wouldn't last crosses such a top, or loses one of two fragments other than H, sooner than it returns to the gas. Otherwise, where no form stays the surface is taken to be clean, though a few molecules may still break there, and where only another form does, whose layer wasn't calculated, the precursor has no rate. A layer is full by our own cut-off on what a further molecule gains, and a missing molecule's site is as it was before the inhibitor came. Further bonds, cross-links and reactions of a molecule's leftover ligands are left out, and only a few sorts of loss were searched. A form that has given off a by-product is assumed not to return, though on a hydroxylated oxide it might, by taking a neighbouring OH's proton.", "the_inhibitor's_fate": {"Ru(0001)": {"note": "These leave out a possible way of decomposing, which wasn't searched.", "r²SCAN+rVV10": ["stays but loses a further H", "thins or decomposes", "thins or decomposes"], "rev-vdW-DF2": ["thins or decomposes", "thins or decomposes", "thins or decomposes"], "optB88-vdW": ["stays but loses a further H", "thins or decomposes", "thins or decomposes"]}, "SiOCH": {"r²SCAN+rVV10": ["reacts too slowly to stay", "reacts too slowly to stay", "reacts too slowly to stay"], "rev-vdW-DF2": ["reacts too slowly to stay", "reacts too slowly to stay", "reacts too slowly to stay"], "optB88-vdW": ["reacts too slowly to stay", "reacts too slowly to stay", "reacts too slowly to stay"], "HSE06-D3(BJ)": ["reacts too slowly to stay", "reacts too slowly to stay", "reacts too slowly to stay"], "ωB97M-V": ["reacts too slowly to stay", "reacts too slowly to stay", "reacts too slowly to stay"]}}, "log10_of_the_precursor's_uptake_on_Ru(0001)_over_that_on_SiOCH": {"without the inhibitor": {"r²SCAN+rVV10": ["14.6 to 15.6", "13.1 to 15.1", "12.0 to 13.5"], "rev-vdW-DF2": ["15.1 to 17.6", "13.5 to 15.3", "12.4 to 13.7"], "optB88-vdW": ["11.7 to 13.3", "10.7 to 12.6", "10.0 to 11.4"], "spread": [4.3, 2.8, 2.4]}}, "at_250_C": {"the inhibitor": "By r²SCAN+rVV10, on Ru(0001) the inhibitor thins or decomposes, and on SiOCH it reacts too slowly to stay. On Ru(0001) heat removes a better-held molecule of the layer in about 10^-1 s (C₆H₁₅O₃Si* → C₆H₁₄O₃Si + H*, +2.1 eV), which may only thin it, as it's crowded. What that leaves can differ from the calculated gap.", "without the inhibitor": "By r²SCAN+rVV10, on Ru(0001) the precursor binds by 4.2 eV and stays, and is assumed to be taken up at every collision, which is an upper limit, as any barrier on its way in is left out. On SiOCH the precursor is taken up by reacting (Ru(chd)(CO)₃ → Ru(chd)(CO)₂* + CO), at under 10^-10 s⁻¹, or at about 10^-9 s⁻¹ if the product of another path (O–H* + Ru(chd)(CO)₃ → O–Ru(CO)₃(chd·H)*), which can fall back, is used up at once. Its calculated uptake is at least tenfold faster on Ru(0001) by all 3 methods."}}}